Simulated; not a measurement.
{"formula": "BiInSe3", "space_group": "R3m", "property": "point defect", "of": {"defect": "Tb on Bi's site"}, "method": {"name": "HSE06 supercell at one k-point, with the atoms held where r²SCAN+rVV10 left them after a search in PBEsol, and corrected for its size, with the 4f electrons of Tb held in the core, as many as Tb³⁺ has", "program": "VASP 6.6.1, with our DFT code for the band gap and the permittivities, and pydefect 0.10.1 for the correction", "known_error": "This sort of defect wasn't checked systematically, but donors' levels deeper than 0.1 eV were 0.3 eV from measured ones on average, and anion vacancies' 0.5 eV; any level at which the 4f shell of Tb gains or loses an electron is missing, and so is any charge that needs one."}, "notes": ["Charges from +2 to −2 were calculated, in a supercell of 50 atoms whose images lie 10.7 Å apart. There, at one mean-value k-point, away from Γ, VASP relaxed 15 defect structures with PBEsol, and then, with r²SCAN+rVV10, the best at each charge that the defect held. A relaxation stops, often at its first step in the second functional, once it is predicted to gain under 4 meV more in the first or 8 meV in the second, and that gain is counted. One that runs out of steps may have up to 50 meV left. The size correction (after Kumagai and Oba) uses a static permittivity of 13 to 53 by axis.", "The 4f electrons of Tb are held in the core, so any band edge, level or trapping that they would bring is left out.", "An electron that might trap itself beside it wasn't sought. Only the nearest neighbours are listed, so longer bonds may be left out.", "The remaining notes are on the crystal's structure and ground state.", "The ground state's two gaps alone don't show whether spin–orbit coupling has inverted the bands.", "Without spin–orbit coupling, the gap in r²SCAN+rVV10 of a compound of Pb, Bi or Po can be far wider than the real one, as it is in PbTe and Bi₂Te₃.", "With spin–orbit coupling a gap in r²SCAN+rVV10 is usually too narrow, unless the bands are inverted, so it needn't be nearer the real one than the gap without."], "values": {"host_band_gap_eV": 1.22, "stable_charges": [0], "transition_levels": []}, "structure": {"cell": {"a": 4.046, "c": 28.743}, "sites": [["Bi", "3a", 0, 0, 0], ["In", "3a", 0, 0, 0.2021], ["Se", "3a", 0, 0, 0.3886], ["Se", "3a", 0, 0, 0.5968], ["Se", "3a", 0, 0, 0.8232]], "relaxed_in": "r²SCAN+rVV10", "starting_structure": "a calculated one from the Materials Project"}, "ground_state": {"method": "r²SCAN+rVV10", "program": "our DFT code", "energy_above_hull_meV_per_atom": 4, "magnetic_order": "none"}, "notes_on_the_results": {"notes": ["VASP then ran HSE06 on two of the defect's structures and on the perfect cell, with the atoms held. Those are the states that were stable in r²SCAN or might become so, and the hybrid hasn't tested any other charge. The valence-band top is the perfect cell's highest level, moved by r²SCAN's step from its k-point to the true top, and the gap of 1.2 eV is HSE06's by our DFT code. These values leave out spin–orbit coupling, which narrows the ground state's gap by 0.51 eV.", "The defect is neutral at every Fermi level, with no level found in the gap. No positive state was found to be stable in the gap. No negative state was found to be stable in the gap (though the crossing (0/−1) lies only 0.40 eV inside the conduction band).", "Counting from the valence-band top, the study from r²SCAN+rVV10's energies, in the same gap, has no level in the gap.", "At a charge of 0, it has 6 Se at 2.85 to 2.90 Å, where Bi had 6 Se at 2.82 to 3.08 Å."]}, "run_times": {"this_property": ["Our DFT code, r²SCAN single point, 2 runs (5 atoms): 8 s (100 k-points) and 16 s (392 k-points) on 4 vCPUs (AMD EPYC).", "Our DFT code, r²SCAN single point with band energies, 3 runs (5 atoms): from 7 s (144 k-points, bands at 4 k-points) to 13 s (100 k-points, bands at 33 k-points) on 4 vCPUs (AMD EPYC), summing to 32 s.", "Our DFT code, HSE06 single point with band energies (5 atoms, 121 k-points, bands at 7 k-points): 2.3 min on 16 vCPUs (AMD EPYC).", "Our DFT code, r²SCAN DFPT Γ-point phonons, permittivity and Born charges with their ground state (5 atoms, 200 k-points, further k-points of its own for the field's response): 36 s on 16 vCPUs (AMD EPYC).", "pydefect, finite-size charge corrections, 18 runs: 1 to 3 s each on 4 vCPUs (AMD EPYC), summing to 32 s.", "Its runs, timed or not, include those on the perfect crystal, and the semilocal search for the defect's structures."]}}